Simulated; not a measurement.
{"formula": "Ba3TiAs4", "space_group": "Pnma", "property": "Bader charges", "method": {"name": "r²SCAN+rVV10, with Bader's analysis of the density", "program": "our DFT code", "known_error": "In our tests on over 100 crystals, our DFT code's and VASP's mean charges of an element differed by 0.01 e in the median, and by about 0.3 e at most, in perchlorates, where our DFT code's match a calculation with all the electrons."}, "notes": ["Sites are numbered by element in the order of the structure's list, and are given only where an element's atoms differ by 0.05 e or more.", "A Bader charge is not an oxidation state: in a salt it's usually smaller, and in an alloy it also counts how the atoms share the space.", "Our own script averages the atoms' charges, and gives any maximum of the density on a bond between two like atoms of a non-metal or metalloid to those atoms."], "caution": "The crystal's structure or ground state is in some doubt; see the notes after the results.", "values": {"mean_charges_e": {"Ba": 1.31, "Ti": 1.43, "As": -1.34}, "charges_of_unlike_sites_e": {"As1": -1.59, "As2": -1.48, "As3": -1.15}, "mean_basin_volumes_Å3": {"Ba": 28.9, "Ti": 12.5, "As": 36.4}}, "structure": {"cell": {"a": 8.833, "b": 11.028, "c": 10.052}, "sites": [["Ba", "4c", 0.1613, 0.25, 0.0906], ["Ba", "8d", 0.044, 0.5474, 0.3118], ["Ti", "4c", 0.2673, 0.25, 0.5386], ["As", "4c", 0.0298, 0.25, 0.4201], ["As", "4c", 0.2034, 0.25, 0.7682], ["As", "8d", 0.125, 0.5438, 0.9716]], "relaxed_in": "r²SCAN+rVV10", "starting_structure": "a calculated one from the Alexandria database"}, "ground_state": {"method": "r²SCAN+rVV10", "program": "our DFT code", "energy_above_hull_meV_per_atom": 26, "magnetic_order": "none"}, "notes_on_the_results": {"notes": ["The remaining notes are on the crystal's structure and ground state.", "At its size, the gap in r²SCAN+rVV10 is typically 20 to 40% too narrow, by our tests, and can be under half the real one."]}, "run_times": {"this_property": ["Our DFT code, r²SCAN+rVV10 single point with Bader charges (32 atoms, 54 k-points): 48 s on 16 vCPUs (Intel Xeon)."]}}